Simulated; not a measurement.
{"subject": "a clean grain boundary", "material": "Ir (fcc)", "boundary": "Σ93 (825)[11-2] symmetric tilt boundary", "method": "Plane-wave PAW DFT in our DFT code, at 0 K, without vibrations or spin–orbit coupling. The cell is a periodic bicrystal of 122 atoms, with two equivalent boundaries about 13 Å apart. r²SCAN relaxed its atoms (to 0.01 eV/Å, from a shaken start in place of the program's test for saddles) and its third vector, with the other two held at r²SCAN's bulk lattice. The boundary's energy is the bicrystal's excess over the perfect crystal, on the same k-points in the plane. The work of separation is the energy to part one boundary into two faces in the same repeat, so it has no plastic work and no larger reconstruction. The faces are as the cut leaves them, and may keep part of the boundary. r²SCAN relaxed the faces on a coarser mesh, and their energy is on the bicrystal's. The values in PBEsol and RPBE are single points on r²SCAN's structures, scaled evenly to each method's own bulk volume. The bicrystal's mesh has 54 k-points, a Gaussian smearing of 0.15 eV is extrapolated to none, and the smooth cutoff's middle is 570 eV in r²SCAN, 450 eV in PBEsol and 450 eV in RPBE. The search for lower electronic states was on for these energies.", "search": "Potentials only proposed the structures. 784 trials, many with annealing, varied the grains' slide and the boundary's number of atoms, in repeats of up to 2 coincidence cells. Most ran on the learned potential NEP89, and the learned potential PET-MAD ranked the best. The first two searches, which were independent, ended on the same energy. r²SCAN relaxed 4 candidates, and this is the lowest that ended soundly, or the simplest within 0.003 J/m² plus 0.7% of it. The cut is the weakest that the potential found among 111 flat and wavy ones, with the two weakest compared in r²SCAN.", "lab_check": "This sort missed its lab check, of clean boundaries in metals. The median of three of our higher-energy boundaries stood for a polycrystal. The energies were measured hot, and ours are at 0 K. Works of separation are unchecked.", "our_tests": "These are of samples from all our crystals. Of 62 boundaries searched again, about three times as long and from other seeds, 4 fell by 3 to 5% in energy and no other by over 1%. In 30, grains 1.7 times as thick changed the energy by 1.3% on average (at most 6.5%), and the excess volume by 0.03 Å (10% of its mean). Relaxing 13 again, with no symmetry and the program's own tolerances and test for saddles, left 12 within 0.5%, while one grain of the other transformed. On six, VASP's r²SCAN was within 3% of our DFT code's in the work of separation, and in the energy within 4%, or 0.003 J/m² for a twin of 0.02.", "geometry": {"relation": "The upper grain is the lower one turned by 180° about the boundary's normal.", "disorientation_deg": 35.2, "lower_grain's_directions": {"x": "[11-2]", "y": "[-372]"}, "r²SCAN_lattice_constants_A": [3.845, 3.845, 3.845], "in_series": ["symmetric tilt about [11-2], at 127.8° (the tilt angle, which is 0° on (1-10))"]}, "boundary_energy_J_m2": {"r²SCAN": 1.845, "PBEsol": 2.023, "RPBE": 1.69}, "work_of_separation_J_m2": {"r²SCAN": 4.59, "PBEsol": 4.84, "RPBE": 3.71}, "agreement": "The methods agree on the sign of the boundary's energy, and span 18% of r²SCAN's value. The methods agree on the sign of the work of separation, and span 25% of r²SCAN's value.", "r²SCAN_plain_faces": {"about": "r²SCAN relaxed the perfect crystal's slab, 14 Å thick or more and in its smallest repeat, at the flat cut on this plane that the potential found weakest. Where the grains' planes differ, it's the mean of their two slabs. The work to those faces is the work of that cleaving less the boundary's energy.", "work_of_cleaving_the_perfect_crystal_J_m2": 6.43, "work_of_separation_to_those_faces_J_m2": 4.58}, "r²SCAN_form": {"about": "A bond joins atoms within 3.28 Å. An atom is disturbed if its nearest shells, of twelve or more atoms, lie, as a root mean square, over a tenth of the shortest bond from their places in either grain. A hole's radius is the distance from its middle to the nearest nucleus. Counts are for one boundary.", "excess_volume_A3_per_A2": 0.36, "repeat_in_coincidence_cells": 1, "repeat's_area_A2": 71.3, "the_boundary's_plane_is": "no mirror or glide plane", "disturbed_atoms_per_nm2": 36.5, "net_bonds_missing_per_nm2": 25.3, "bonds_cut_in_separation_per_nm2": 33.7, "shortest_distances_A": {"bicrystal": {"Ir–Ir": 2.48}, "bulk": {"Ir–Ir": 2.72}}, "roomiest_hole's_radius_A": {"bicrystal": 2.33, "bulk": 1.92}}, "r²SCAN_sites": {"about": "The 12 most disturbed of the boundary's unlike sites, and then the bulk's.", "columns": ["element", "height_over_the_boundary_A", "in_each_repeat", "bonds", "shortest_bond_A", "mean_bond_A", "voronoi_volume_A3", "bader_charge_e"], "rows": [["Ir", -0.71, 1, 10, 2.49, 2.75, 15.9, 0.0], ["Ir", 0.7, 1, 10, 2.48, 2.75, 16.0, 0.01], ["Ir", -0.48, 1, 9, 2.49, 2.59, 14.0, -0.04], ["Ir", -0.56, 1, 9, 2.52, 2.65, 15.3, -0.02], ["Ir", 0.56, 1, 9, 2.53, 2.65, 15.4, -0.02], ["Ir", 0.52, 1, 9, 2.5, 2.58, 14.0, -0.04], ["Ir", 1.31, 1, 10, 2.52, 2.72, 16.0, 0.01], ["Ir", -1.28, 1, 10, 2.53, 2.72, 16.1, 0.01], ["Ir", -0.89, 1, 11, 2.53, 2.75, 15.2, 0.0], ["Ir", -1.02, 1, 10, 2.48, 2.72, 15.8, 0.01], ["Ir", 0.91, 1, 11, 2.52, 2.75, 15.2, 0.0], ["Ir", 1.04, 1, 10, 2.49, 2.73, 16.0, 0.01], ["Ir", "bulk", null, 12, 2.72, 2.72, 14.2, 0.0]]}, "r²SCAN_other_forms": [{"repeat_in_coincidence_cells": 1, "boundary_energy_J_m2": 1.873, "excess_volume_A3_per_A2": 0.36}, {"repeat_in_coincidence_cells": 2, "boundary_energy_J_m2": 1.878, "excess_volume_A3_per_A2": 0.37}], "r²SCAN_structure": {"about": "The relaxed bicrystal, in Cartesian Å. One boundary lies at z = 12.52, and the other at about 0.", "cell": [[4.709, 0.0, 0.0], [0.0, 15.138, 0.0], [0.0, 0.0, 25.039]], "atoms": ["Ir 1.19 8.30 0.52", "Ir 0.41 12.97 0.56", "Ir 4.41 2.76 0.70", "Ir 3.61 7.30 0.91", "Ir 2.82 11.90 1.04", "Ir 1.86 1.33 1.31", "Ir 1.16 5.89 1.47", "Ir 0.43 10.57 1.65", "Ir 4.33 0.04 1.91", "Ir 3.52 4.76 2.09", "Ir 2.77 9.40 2.29", "Ir 1.96 14.02 2.47", "Ir 1.19 3.51 2.70", "Ir 0.40 8.13 2.95", "Ir 4.31 12.77 3.06", "Ir 3.51 2.31 3.24", "Ir 2.75 6.96 3.49", "Ir 1.97 11.59 3.66", "Ir 1.17 1.07 3.88", "Ir 0.39 5.71 4.09", "Ir 4.33 10.36 4.28", "Ir 3.53 15.00 4.45", "Ir 2.74 4.51 4.69", "Ir 1.96 9.16 4.90", "Ir 1.17 13.78 5.08", "Ir 0.38 3.28 5.28", "Ir 4.30 7.92 5.51", "Ir 3.52 12.55 5.66", "Ir 2.74 2.04 5.85", "Ir 1.96 6.69 6.06", "Ir 1.18 11.34 6.27", "Ir 0.39 0.84 6.48", "Ir 4.32 5.49 6.68", "Ir 3.54 10.13 6.88", "Ir 2.76 14.75 7.03", "Ir 1.97 4.25 7.26", "Ir 1.19 8.89 7.45", "Ir 0.40 13.52 7.64", "Ir 4.32 3.03 7.85", "Ir 3.54 7.67 8.08", "Ir 2.74 12.32 8.26", "Ir 1.97 1.83 8.45", "Ir 1.19 6.46 8.65", "Ir 0.38 11.08 8.88", "Ir 4.32 0.58 9.04", "Ir 3.55 5.22 9.28", "Ir 2.75 9.90 9.48", "Ir 1.96 14.55 9.60", "Ir 1.18 4.03 9.84", "Ir 0.40 8.64 10.07", "Ir 4.30 13.27 10.26", "Ir 3.55 2.77 10.45", "Ir 2.73 7.48 10.62", "Ir 1.92 12.11 10.88", "Ir 1.19 1.65 11.05", "Ir 0.48 6.20 11.24", "Ir 4.24 10.76 11.50", "Ir 3.47 0.26 11.63", "Ir 2.70 4.82 11.81", "Ir 1.94 9.70 11.96", "Ir 1.18 14.38 12.04", "Ir 3.52 6.83 13.04", "Ir 4.30 2.16 13.08", "Ir 0.29 12.38 13.21", "Ir 1.10 7.84 13.43", "Ir 1.89 3.24 13.56", "Ir 2.85 13.80 13.83", "Ir 3.55 9.25 13.99", "Ir 4.28 4.57 14.17", "Ir 0.38 15.09 14.43", "Ir 1.19 10.38 14.61", "Ir 1.94 5.73 14.81", "Ir 2.75 1.11 14.99", "Ir 3.52 11.63 15.22", "Ir 4.31 7.01 15.47", "Ir 0.39 2.37 15.58", "Ir 1.19 12.82 15.76", "Ir 1.96 8.18 16.01", "Ir 2.73 3.55 16.18", "Ir 3.54 14.07 16.40", "Ir 4.32 9.43 16.61", "Ir 0.38 4.78 16.80", "Ir 1.18 0.14 16.97", "Ir 1.97 10.63 17.21", "Ir 2.75 5.98 17.42", "Ir 3.54 1.35 17.60", "Ir 4.32 11.86 17.80", "Ir 0.41 7.22 18.03", "Ir 1.19 2.59 18.18", "Ir 1.97 13.09 18.37", "Ir 2.75 8.45 18.58", "Ir 3.53 3.80 18.79", "Ir 4.31 14.30 18.99", "Ir 0.39 9.65 19.20", "Ir 1.17 5.01 19.40", "Ir 1.94 0.38 19.55", "Ir 2.74 10.88 19.77", "Ir 3.52 6.25 19.97", "Ir 4.30 1.62 20.16", "Ir 0.38 12.11 20.37", "Ir 1.17 7.47 20.60", "Ir 1.97 2.82 20.78", "Ir 2.74 13.31 20.97", "Ir 3.52 8.68 21.17", "Ir 4.33 4.05 21.40", "Ir 0.39 14.56 21.56", "Ir 1.16 9.92 21.80", "Ir 1.96 5.23 22.00", "Ir 2.75 0.59 22.12", "Ir 3.53 11.11 22.36", "Ir 4.31 6.49 22.59", "Ir 0.41 1.87 22.78", "Ir 1.16 12.36 22.97", "Ir 1.98 7.66 23.14", "Ir 2.78 3.03 23.40", "Ir 3.52 13.49 23.57", "Ir 4.23 8.94 23.76", "Ir 0.47 4.38 24.02", "Ir 1.24 14.88 24.15", "Ir 2.01 10.32 24.33", "Ir 2.77 5.44 24.48", "Ir 3.52 0.76 24.55"]}, "run_times": ["search for the boundary's low forms, on the learned potential NEP89 (in LAMMPS) and the learned potential PET-MAD, 2 runs: 544 to 574 s each on 16 vCPUs (AMD EPYC).", "r²SCAN relaxation of the bulk, in our DFT code (1 atoms): 14 s on 16 vCPUs (AMD EPYC).", "r²SCAN relaxation of one form of the boundary, with single points of it and of the perfect crystal, in our DFT code, 3 runs (120 to 122 atoms): 1,469 to 2,045 s each on 16 vCPUs (AMD EPYC).", "r²SCAN relaxation of one form of the boundary, with single points of it and of the perfect crystal, in our DFT code (242 atoms): 1,916 s on 32 vCPUs (Intel Xeon).", "r²SCAN single points of the bicrystal and the perfect crystal, in our DFT code, 2 runs (122 atoms): 1,289 to 1,854 s each on 32 vCPUs (AMD EPYC, Intel Xeon).", "search for the weakest cut, on the learned potential PET-MAD (122 atoms): 202 s on 16 vCPUs (AMD EPYC).", "r²SCAN relaxation and single point of the cleaved cell, in our DFT code, 2 runs (122 atoms): 4,160 to 8,247 s each on 32 vCPUs (AMD EPYC, Intel Xeon).", "r²SCAN relaxation and single point of the cleaved cell, in our DFT code, in which at least one calculation stopped for want of memory (122 atoms): 1,812 s on 32 vCPUs (AMD EPYC).", "PBEsol relaxation of the bulk, in our DFT code (1 atoms): 16 s on 16 vCPUs (AMD EPYC).", "PBEsol single points of the bicrystal and the perfect crystal, in our DFT code (122 atoms): 801 s on 16 vCPUs (AMD EPYC).", "PBEsol single point of the cleaved cell, in our DFT code (122 atoms): 863 s on 32 vCPUs (AMD EPYC).", "RPBE relaxation of the bulk, in our DFT code (1 atoms): 12 s on 16 vCPUs (AMD EPYC).", "RPBE single points of the bicrystal and the perfect crystal, in our DFT code (122 atoms): 1,033 s on 16 vCPUs (AMD EPYC).", "RPBE single point of the cleaved cell, in our DFT code (122 atoms): 840 s on 32 vCPUs (AMD EPYC).", "r²SCAN single points of the bicrystal and the perfect crystal, in our DFT code, in which at least one calculation stopped for want of memory: 799 s on 32 vCPUs (AMD EPYC).", "r²SCAN single points of the bicrystal and the perfect crystal, in our DFT code (242 atoms): 222 s on one H100.", "search for the perfect crystal's weakest flat cut, on the learned potential PET-MAD (71 atoms): 49 s on 8 vCPUs (AMD EPYC).", "r²SCAN relaxation and single point of the cleaved cell, in our DFT code (71 atoms): 3,338 s on 16 vCPUs (Intel Xeon)."]}